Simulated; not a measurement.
{"formula": "CaY2Pd", "space_group": "Cmcm", "property": "a calculation that gave no result", "of": {"calculation": "the spins' linear response", "settings": {"transition": "Curie", "functional": "r2SCAN"}}, "method": {"name": "the spins' linear response, for the crystal as relaxed in r²SCAN", "program": "dft"}, "notes": ["The remaining notes are on the crystal's structure and ground state.", "r²SCAN can give a metal moments that are too large, or that the real one lacks, and can choose the wrong order."], "caution": "The crystal's structure or ground state is in some doubt; see the notes after the results.", "structure": {"cell": {"a": 3.904, "b": 12.59, "c": 9.486}, "sites": [["Ca", "4c", 0, 0.0722, 0.25], ["Y", "8f", 0, 0.3558, 0.0619], ["Pd", "4c", 0, 0.7623, 0.25]], "relaxed_in": "r²SCAN", "starting_structure": "a calculated one from the Alexandria database"}, "ground_state": {"method": "r²SCAN", "program": "dft", "energy_above_hull_meV_per_atom": 67, "magnetic_order": "ferromagnetic", "kind_of_order_is_decided_in_this_method": false}, "notes_on_the_results": {"notes": ["The calculation in r²SCAN gave no ordering temperature. The response couldn't be completed, as happens where a moment dies on the finer mesh or the state is unstable, so there are no values.", "The remaining notes are on the crystal's structure and ground state.", "The magnetic order is undecided, since a rougher run with opposed spins, which are slight within the atomic spheres, ended near or below parallel spins and wasn't followed up."]}, "run_times": {"this_calculation": ["r²SCAN single point (8 atoms, 80 k-points, spin-polarised, light settings): 17 s on 4 vCPUs (Intel Xeon).", "r²SCAN single point with exchange couplings, stopped by an error (8 atoms, 640 k-points, spin-polarised): 3.4 min on 16 vCPUs (AMD EPYC).", "Together these used 55 vCPU-minutes."]}}